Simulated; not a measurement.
{"formula": "Ba2CdReO6", "space_group": "Fm-3m", "property": "orbital make-up of the electronic states", "method": {"name": "r²SCAN, with Löwdin's projections of the states", "program": "our DFT code", "known_error": "In our tests on 61 crystals, our DFT code and VASP agreed within 0.05 eV on a centre and 1 point on a share nine times in ten, but another choice of orbitals often changes a share by 10 to 60% of itself, and typically moves a centre by 0.1 eV, or by 0.3 for an early metal's d and 0.7 for a metal's p."}, "notes": ["Our DFT code projects the states on free atoms' orbitals, made orthogonal by Löwdin's method, and our own script averages over energy, so counts and shares are approximate.", "A shell's centre is the mean energy of the middle 80% of its filled states, over all its element's atoms, and its marks are the means around their 10% and 90% points. Its count includes its share of the bonds, so a formally empty shell has one too.", "What a shell has below the lowest energy that is counted, as in the 2s bands of N, O and F, is left out, so its count can be short.", "In our tests against measurement (in arXiv:1505.05245 and arXiv:2007.11150), r²SCAN put the d states of Zn and Cd 1.6 to 3.2 eV too high.", "Energies are from the valence-band top, and states are counted down to −12 eV, or −17 for Ba 5p and Cd 4d. A shell may have gaps between its marks, so its centre is a mean and needn't be a level. Weight in a distant band can pull a mark far out, and the centre too.", "The shares of the highest filled and the lowest empty state are means over any states that are degenerate with them. Those within 0.3 eV can differ, since a flatter band nearby can outweigh that state.", "The rest of the states lies in shells that aren't named, such as most elements' outer s, or in no orbital, as between the atoms. Most metals' empty p shells aren't projected on, so their neighbours' counts and shares take in part of that weight.", "The empty d shell of Ba is projected on for the shares, and not for the counts.", "The d shell of Ba is wide enough to take in part of the neighbours' states, so its weight in the filled states can be too high.", "These states are calculated without spin–orbit coupling, which would split Ba 5p and Re 5d.", "The remaining notes are on the crystal's structure and ground state.", "The magnetic orders were compared without spin–orbit coupling, which is strong on Re, and can change which is lowest.", "r²SCAN can choose the wrong magnetic order, or give one to a crystal that really has none."], "caution": "The crystal's structure or ground state is in some doubt; see the notes after the results.", "values": {"filled_shells": {"Ba 5p": {"electrons_per_atom": 5.9, "centre_eV": -13.13, "lower_mark_eV": -13.4, "upper_mark_eV": -12.4}, "Cd 4d": {"electrons_per_atom": 9.9, "centre_eV": -8.71, "lower_mark_eV": -9.3, "upper_mark_eV": -6.4}, "Re 5d": {"electrons_per_atom": 4.0, "centre_eV": -6.2, "lower_mark_eV": -7.8, "upper_mark_eV": -1.3}, "O 2p": {"electrons_per_atom": 5.1, "centre_eV": -4.38, "lower_mark_eV": -7.3, "upper_mark_eV": -2.8}}, "shares_within_0.3_eV_of_the_valence_band_top_percent": {"Re 5d": 54, "O 2p": 34, "Ba 5d": 7, "the rest": 4}, "shares_within_0.3_eV_of_the_conduction_band_bottom_percent": {"Re 5d": 55, "O 2p": 36, "Ba 5d": 5, "the rest": 4}, "shares_of_the_highest_filled_state_percent": {"Re 5d": 50, "O 2p": 42, "Ba 5d": 4, "the rest": 4}, "shares_of_the_lowest_empty_state_percent": {"Re 5d": 58, "O 2p": 30, "Ba 5d": 4, "the rest": 8}, "other_spins_edge_below_the_valence_band_top_eV": 2.48, "other_spins_edge_above_the_conduction_band_bottom_eV": 0.26, "top_and_bottom_have_opposite_spins": false}, "structure": {"cell": {"a": 8.34}, "sites": [["Ba", "8c", 0.25, 0.25, 0.25], ["Cd", "4a", 0, 0, 0], ["Re", "4b", 0.5, 0.5, 0.5], ["O", "24e", 0.2703, 0, 0]], "relaxed_in": "r²SCAN", "starting_structure": "a calculated one from the Materials Project"}, "ground_state": {"method": "r²SCAN", "program": "our DFT code", "energy_above_hull_meV_per_atom": 0, "magnetic_order": "ferromagnetic"}, "notes_on_the_results": {"notes": ["The highest energy at which Ba 5p holds most of the states is −12.88 eV, and the next band begins 3.40 eV above that.", "The remaining notes are on the crystal's structure and ground state.", "A distortion to a lower symmetry strains the crystal by up to 0.4% and shifts atoms by up to 0.02 Å, which is averaged out in the structure that is given.", "Without a U, the gap in r²SCAN of a compound with moments on an open d shell can be several times too narrow."]}, "run_times": {"this_property": ["Our DFT code, r²SCAN single point with density of states, 2 runs (10 atoms, 6×6×6 k-mesh, 12×12×12 k-mesh for the density of states, spin-polarised): 25 to 28 s each on 16 vCPUs (AMD EPYC).", "Of these, the runs added for the analysis of the shells (methods run: r²SCAN) used 6.7 vCPU-minutes.", "Of these, the runs added for the analysis of the band edges (methods run: r²SCAN) used 7.5 vCPU-minutes.", "A calculation may also rest on runs that weren't added for it."]}}